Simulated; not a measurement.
{"formula": "BaAlSn3", "space_group": "Cmcm", "property": "optical response and colour of a metal", "method": {"name": "r²SCAN", "program": "dft", "known_error": "In our tests on 21 metals, its reflectance near 633 nm missed the measured one by 4 percentage points in the median, but by 19 to 28 in copper, TiN and AuAl₂, and in an earlier test by 38 in VN."}, "notes": ["The spectrum is that of independent particles, without local fields or spin–orbit coupling. The free electrons' damping isn't calculated, but taken as 0.1 eV. The transitions between bands are smeared by 0.1 eV, and their lifetimes, which would smooth peaks and dips, are left out.", "A reflectance is a flat surface's at normal incidence, and the colour is that of its mirror reflection in daylight. They and ε are means over polarisations. The film is free-standing and has that mean ε, and the sunlight is AM1.5G. The sphere is far smaller than the wavelength, and a value for a range is a mean over photon energy.", "The lowest plasmon is taken as the first energy at which ε₁ rises through zero with an ε₂ under 2, or under 5 if that zero is sharp. The strongest peak of energy loss can lie far higher. Over 8 eV ε₁ often grazes zero, so the plasmon can be many eV wide, and another zero could have counted. Its energy hasn't been tested against measurement.", "The remaining notes are on the crystal's structure and ground state.", "r²SCAN puts grey tin, the reference for Sn, about 0.1 eV per atom too far below white tin, the metal (against the real difference in Mehl et al., arXiv:2010.07168). So a metal's formation energy can be about 0.1 eV too high for each Sn atom, as our fit to measured intermetallics also finds, with a wide scatter. That changes its energy above the hull only where elemental Sn is a competing phase."], "values": {"unscreened_plasma_energy_of_free_electrons_eV": 5.06, "least_unscreened_plasma_energy_over_polarisations_eV": 1.57, "polarisation_of_plasmon_and_onset": "along a", "lowest_plasmon_eV": 11.68, "interband_onset_eV": null, "reflectance_percent": {"450 nm": 60, "550 nm": 59, "633 nm": 60, "650 nm": 60}, "permittivity_at_633_nm": {"ε1": 0.62, "ε2": 23}, "interband_ε2": {"0.5 eV": 61, "0.75 eV": 22, "1 eV": 16, "1.25 eV": 17, "1.5 eV": 18, "2 eV": 22, "3 eV": 18, "5 eV": 5.5}, "colour_CIELAB": {"L*": 82, "a*": 1, "b*": -1, "C*": 1}, "sunlight_absorbed_by_an_opaque_piece_percent": 37, "daylight_through_a_10_nm_film_percent": 20, "width_of_hyperbolic_range_eV": 0.69, "absorption_of_a_small_sphere_in_water_um2_per_um3": {"400 to 700 nm": 12, "700 to 1350 nm": 4.0}, "mean_interband_ε2_from_800_to_2500_nm": 22}, "structure": {"cell": {"a": 7.556, "b": 10.505, "c": 7.506}, "sites": [["Ba", "4c", 0, 0.2358, 0.25], ["Al", "4c", 0, 0.6177, 0.25], ["Sn", "4c", 0, 0.8797, 0.25], ["Sn", "8e", 0.2724, 0, 0]], "relaxed_in": "r²SCAN", "starting_structure": "a calculated one from the Alexandria database"}, "ground_state": {"method": "r²SCAN", "program": "dft", "energy_above_hull_meV_per_atom": 42, "magnetic_order": "none"}, "notes_on_the_results": {"notes": ["The free electrons' plasma energy is 5.06 eV (6.2 along a, 1.6 along b and 6.0 along c). The plasmon is given for light polarised along a, where the crystal conducts best. With the transitions between bands, the lowest plasmon lies at 11.68 eV, where that polarisation's ε₁ rises through zero and ε₂, with the free electrons' part, is 0.27.", "Up to 8 eV, the mean ε₂ of the transitions between bands has a local peak of 23 at 1.9 eV. For light polarised along a, the ε₂ of the transitions between bands is already over 1 at 0.3 eV, the lowest energy that is looked at, so no onset is given. A clear window, in which it stays under 1 just above the plasmon, is looked for only where the plasmon lies under 5 eV.", "At 633 nm, by axis, ε is −11 + 21i along a, 18 + 24i along b and −5.7 + 23i along c. Depending on the polarisation, it reflects 66% along a, 52% along b and 61% along c, a contrast of 14 points.", "The absorption of a small sphere of it in water has no strong, clear peak between 0.5 and 5 eV, but rises to 90 μm² per μm³ by 5 eV. The sphere's plasmon needs ε₁ near −3.5 and a small ε₂.", "From 0.48 eV to 1.17 eV the crystal is hyperbolic: ε₁ is negative for one polarisation and positive for another, and in both larger in size than ε₂. The loss matters least at 0.90 eV, where ε is −49 + 31i along a, 18 + 8.5i along b and −49 + 22i along c. Its lower end is set by the positive ε₁, and just beyond it ε is 13 + 13i along b. Its upper end is set by the negative ε₁, and just beyond it ε is −18 + 18i along c."]}, "run_times": {"this_property": ["r²SCAN single point with independent-particle optics (10 atoms, 192 k-points, 96-point k-mesh for the optics, 147 bands, k·p interpolation between the k-points): 2.0 min on 4 vCPUs (AMD EPYC)."]}}